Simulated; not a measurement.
{"formula": "HfNiRuGa", "space_group": "F-43m", "property": "magnetic moments under pressure", "method": {"name": "r²SCAN, from cells of slightly less and more volume with the shape and atoms relaxed, at 0 K", "program": "dft", "known_error": "In our tests of r²SCAN on three strongly magnetic metals, the net moment's fall with pressure was within 12% of the measured one in two of them, but three times too small in YFe₂, and in 29 crystals whose d ln m/d ln V was 1 or more, another meta-GGA found no magnetic order in half, and typically differed by a factor of two in the rest."}, "notes": ["The values leave out spin–orbit coupling."], "caution": "The crystal's structure or ground state is in some doubt; see the notes after the results.", "values": {"log_moment_slope_with_log_volume": 8.12, "hydrostatic_bulk_modulus_GPa": 187}, "structure": {"cell": {"a": 6.153}, "sites": [["Hf", "4a", 0, 0, 0], ["Ni", "4c", 0.25, 0.25, 0.25], ["Ru", "4d", 0.75, 0.75, 0.75], ["Ga", "4b", 0.5, 0.5, 0.5]], "relaxed_in": "r²SCAN", "starting_structure": "a calculated one from the Open Quantum Materials Database"}, "ground_state": {"method": "r²SCAN", "program": "dft", "energy_above_hull_meV_per_atom": 86, "magnetic_order": "ferromagnetic", "kind_of_order_is_decided_in_this_method": false}, "notes_on_the_results": {"notes": ["With 2% less and more volume (steps of 0.02 in ln V), and the shape and atoms relaxed, in the same magnetic order, the pressure changes by +3.92 and −3.54 GPa, which is a bulk modulus of 187 GPa.", "The integral of the spin density's size, which is 0.18 μB per atom, changes by −14.93% when squeezed and by +17.55% when stretched, so d ln m/d ln V is 8.12. The net moment changes by −0.084 and +0.099 μB per formula unit.", "The remaining notes are on the crystal's structure and ground state.", "The magnetic order is undecided, since the lowest states are too close to rank with confidence. DFT often gives a metal weak moments that the real one lacks, so this one's may not be real."]}, "run_times": {"this_property": ["r²SCAN relaxation in a fixed cell, 3 runs (4 atoms, 15×15×15 k-mesh, spin-polarised, 1 step): 19 to 21 s each on 16 vCPUs (Intel Xeon), summing to 59 s."]}}